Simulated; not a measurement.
{"formula": "Y2MgRu2", "space_group": "P4/mbm", "property": "relaxed structure and formation energy", "method": {"name": "r²SCAN", "program": "dft", "known_error": "On alloys and other crystals with few anions or none in our tests, it missed measured formation enthalpies by 0.05 eV per atom and volumes by 1.5% on average. Its competing phases and elements may have used any of our builds. Put on one zero, their energies agreed within 0.13 meV per atom in nine of ten, but about one magnetic run in fifty ended in another state."}, "notes": ["A learned potential took the relaxation's first steps, and DFT finished it. No distortion of lower symmetry was looked for, except any that an order of spins or orbitals brings, so the crystal may be unstable against one.", "The hull is built from a list of measured and predicted phases of these elements, in the same method. Most of those were relaxed by a learned potential and then loosely by DFT, which in a few left the potential's cell as it was.", "In our tests the cohesive energies of 22 transition metals missed by 0.4 eV per atom on average, and a compound carries its elements' errors in proportion.", "The states at the Fermi level are averaged over about 0.1 eV.", "The formation energy is relative to hcp Y (ferromagnetic in r²SCAN, unlike the real metal; the moments lower that metal by about 40 meV per Y atom), hcp Mg and hcp Ru."], "caution": "Some of these results are doubtful; see the notes after them.", "values": {"formation_energy_eV_per_atom": -0.216, "energy_above_hull_meV_per_atom": 68, "cohesive_energy_eV_per_atom": 4.72, "band_gap_eV": 0.0, "states_at_fermi_level_per_eV_per_atom": 0.71, "unenhanced_sommerfeld_coefficient_mJ_per_K2_per_mol_of_atoms": 1.67, "density_g_per_cm3": 6.37, "volume_Å3_per_atom": 21.09, "magnetic_order": "ferromagnetic", "kind_of_order_is_decided_in_this_method": false, "net_moment_μB_per_formula_unit": 0.29, "dimensions_of_bonding": 3, "is_polar": false, "nearest_neighbours_Å": {"Ru–Ru": 2.52, "Mg–Ru": 2.81, "Y–Ru": 2.9}, "neighbours": {"Y": "6 Ru (2 at 2.90 and 4 at 3.01 Å), 4 Mg at 3.35 Å and 1 Y at 3.52 Å", "Mg": "4 Ru at 2.81 Å and 8 Y at 3.35 Å [cuboctahedron]", "Ru": "1 Ru at 2.52 Å, 2 Mg at 2.81 Å and 6 Y (2 at 2.90 and 4 at 3.01 Å)"}, "lowest_mixture_of_other_formulas": [{"formula": "Y2Mg2Ru", "space_group": "I4/mmm", "share_of_atoms": 0.4, "formation_energy_eV_per_atom": -0.246, "structure_is_by_analogy": true}, {"formula": "YRu2", "space_group": "P6_3/mmc", "share_of_atoms": 0.36, "formation_energy_eV_per_atom": -0.314, "structure_is_from": "the Materials Project"}, {"formula": "Y3MgRu2", "space_group": "P4/mmm", "share_of_atoms": 0.24, "formation_energy_eV_per_atom": -0.303, "structure_is_by_analogy": true}], "energy_above_that_mixture_meV_per_atom": 68}, "structure": {"cell": {"a": 7.103, "c": 4.18}, "sites": [["Y", "4g", 0.1751, 0.6751, 0], ["Mg", "2b", 0, 0, 0.5], ["Ru", "4h", 0.3747, 0.8747, 0.5]], "relaxed_in": "r²SCAN", "before_relaxation": {"source": "a calculated one from the Alexandria database", "space_group": "P4/mbm", "cell": {"a": 7.133, "c": 4.195}, "sites": [["Y", "4g", 0.174, 0.674, 0], ["Mg", "2b", 0, 0, 0.5], ["Ru", "4h", 0.3728, 0.8728, 0.5]]}}, "notes_on_the_results": {"notes": ["Another structure of this formula, one from Alexandria in space group Immm, lies 47 meV per atom below the crystal. That structure has a formation energy of −0.262 eV per atom and 21.2 Å³ per atom, and is listed with 5 atoms in its primitive cell. On its own mesh of k-points, that structure's gap is zero in r²SCAN.", "The magnetic order is undecided, since the lowest states are too close to rank with confidence. DFT often gives a metal weak moments that the real one lacks, so this one's may not be real."]}, "run_times": {"relaxation_and_ground_state": ["The learned potential PET-MAD, first guess at the structure, which DFT may not use (10 atoms): 13 s on 4 vCPUs (AMD EPYC).", "r²SCAN single point, 13 runs (10 atoms): from 5 s (160 k-points, light settings) to 53 s (160 k-points, spin-polarised, light settings) on 4 vCPUs, summing to 4.6 min.", "r²SCAN single point, 8 runs (20 atoms, spin-polarised): from 11 s (96 k-points, light settings) to 40 s (200 k-points) on 16 vCPUs, summing to 3.1 min.", "r²SCAN relaxation (10 atoms, 180 k-points, 7 steps): 38 s on 4 vCPUs (AMD EPYC).", "r²SCAN relaxation, 2 runs (10 atoms): 19 s (180 k-points, spin-polarised, 5 steps) and 22 s (400 k-points, 6 steps) on 16 vCPUs (Intel Xeon).", "r²SCAN single point with band energies (10 atoms, 400 k-points, bands at 128 k-points, spin-polarised): 20 s on 16 vCPUs (AMD EPYC).", "Together these used 87 vCPU-minutes."]}}